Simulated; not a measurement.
{"formula": "Cs2B12Cl12", "space_group": "Fm-3", "property": "electric field gradients and quadrupole couplings", "method": {"name": "r²SCAN+rVV10", "program": "dft", "known_error": "In our tests on 74 crystals, 83 quadrupole couplings of various elements lay typically 10% from the measured ones, and within 25% four times in five, though small ones can be far off."}, "notes": ["The gradients are for atoms at rest. Vzz is the tensor's principal value of largest size. A coupling is the size of eQVzz/h, for the isotope's tabulated quadrupole moment Q (Stone, IAEA, INDC(NDS)-0833, 2021).", "The remaining notes are on the crystal's structure and ground state.", "The gap in r²SCAN+rVV10 is typically 20 to 30% too narrow, by our tests."], "values": {"sites": {"Cs": {"Vzz_1e21_V_per_m2": 0.0}, "B": {"Vzz_1e21_V_per_m2": 0.77, "asymmetry": 0.06, "isotope": "11B", "quadrupole_coupling_size_MHz": 0.752, "highest_NQR_line_MHz": 0.376}, "Cl": {"Vzz_1e21_V_per_m2": 23.5, "asymmetry": 0.11, "Vzz_axis": "towards a neighbouring B", "isotope": "35Cl", "quadrupole_coupling_size_MHz": 46.5, "highest_NQR_line_MHz": 23.3}}}, "structure": {"cell": {"a": 13.581}, "sites": [["Cs", "8c", 0.25, 0.25, 0.25], ["B", "48h", 0, 0.0653, 0.1062], ["Cl", "48h", 0, 0.1326, 0.2196]], "relaxed_in": "r²SCAN+rVV10", "starting_structure": "a guess, made by putting other elements into another crystal's structure, and relaxing or resizing it with learned potentials"}, "ground_state": {"method": "r²SCAN+rVV10", "program": "dft", "energy_above_hull_meV_per_atom": 0, "magnetic_order": "none"}, "notes_on_the_results": {"notes": ["Among the atoms of Cl, Vzz lies along 6 different directions.", "By Löwdin's projections, Cl's p orbital along the axis of Vzz holds 1.44 electrons, and the two across it 1.90 each on average. These counts move charge from anions to cations, so they compare only between sites with like neighbours, and to about 0.03 electron. In our tests such counts followed large changes of a gradient, but not always those of about 10%."]}, "run_times": {"this_property": ["r²SCAN+rVV10 single point with electric field gradients (26 atoms, 4×4×4 k-mesh): 10 s on 16 vCPUs (Intel Xeon).", "r²SCAN+rVV10 single point (26 atoms, 4×4×4 k-mesh): 7 s on 16 vCPUs (Intel Xeon).", "Together these used 4.5 vCPU-minutes."]}}